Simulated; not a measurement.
{"formula": "Sc4ON3", "space_group": "Pm-3m", "property": "relaxed structure and formation energy", "method": {"name": "r²SCAN", "program": "dft", "known_error": "On compounds other than oxides and halides in our tests, it missed measured formation enthalpies by 0.06 eV per atom and volumes by 1.6% on average. Its competing phases and elements may have used one too. Put on one zero, their energies agreed within 0.13 meV per atom in nine of ten, but about one magnetic run in fifty ended in another state."}, "notes": ["A learned potential took the relaxation's first steps, and DFT finished it. No distortion of lower symmetry was looked for, except any that an order of spins or orbitals brings, so the crystal may be unstable against one.", "The hull is built from a list of measured and predicted phases of these elements, in the same method. Most of those were relaxed by a learned potential and then loosely by DFT, which in a few left the potential's cell as it was.", "In our tests the cohesive energies of 22 transition metals missed by 0.4 eV per atom on average, and a compound carries its elements' errors in proportion.", "The states at the Fermi level are averaged over about 0.1 eV.", "A label such as Sc1 counts that element's sites, in the structure's order.", "The formation energy is relative to hcp Sc (ferromagnetic in r²SCAN, unlike the real metal; the moments lower that metal by about 40 meV per Sc atom), O₂ molecules and N₂ molecules.", "Our list of phases has no other structure of this formula, so none was compared."], "values": {"formation_energy_eV_per_atom": -2.499, "energy_above_hull_meV_per_atom": 12, "cohesive_energy_eV_per_atom": 6.66, "band_gap_eV": 0.0, "states_at_fermi_level_per_eV_per_atom": 0.16, "unenhanced_sommerfeld_coefficient_mJ_per_K2_per_mol_of_atoms": 0.39, "density_g_per_cm3": 4.4, "volume_Å3_per_atom": 11.22, "magnetic_order": "none", "dimensions_of_bonding": 3, "is_polar": false, "nearest_neighbours_Å": {"Sc–N": 2.24, "Sc–O": 2.24}, "neighbours": {"Sc1": "6 N at 2.24 Å [ScN₆ octahedron]", "Sc2": "2 O at 2.24 Å and 4 N at 2.24 Å [ScO₂N₄ octahedron]", "O": "6 Sc at 2.24 Å", "N": "6 Sc at 2.24 Å"}, "shortest_distances_of_other_pairs_Å": {"Sc–Sc": 3.17}, "lowest_mixture_of_other_formulas": [{"formula": "Sc3ON2", "space_group": "Immm", "share_of_atoms": 0.5, "formation_energy_eV_per_atom": -2.604, "structure_is_from": "Alexandria"}, {"formula": "Sc6ON5", "space_group": "C2/m", "share_of_atoms": 0.5, "formation_energy_eV_per_atom": -2.419, "structure_is_from": "Alexandria"}], "energy_above_that_mixture_meV_per_atom": 12}, "structure": {"cell": {"a": 4.478}, "sites": [["Sc", "1a", 0, 0, 0], ["Sc", "3c", 0, 0.5, 0.5], ["O", "1b", 0.5, 0.5, 0.5], ["N", "3d", 0.5, 0, 0]], "relaxed_in": "r²SCAN", "before_relaxation": {"source": "a calculated one from the Open Quantum Materials Database", "space_group": "Pm-3m", "cell": {"a": 4.478}, "sites": [["Sc", "1a", 0, 0, 0], ["Sc", "3c", 0, 0.5, 0.5], ["O", "1b", 0.5, 0.5, 0.5], ["N", "3d", 0.5, 0, 0]]}}, "notes_on_the_results": {"notes": ["Through its 6 N, Sc1 shares edges with 12 Sc, and corners with 6 Sc (Sc–N–Sc 180°). Through its 2 O and 4 N, Sc2 shares edges with 12 Sc, and corners with 6 Sc (Sc–O/N–Sc 180°).", "The relaxed crystal is itself among the listed phases, one from OQMD.", "No lower state came from starting with parallel spins."]}, "run_times": {"relaxation_and_ground_state": ["The learned potential PET-MAD, first guess at the structure, which DFT may not use (8 atoms): 13 s on 4 vCPUs (AMD EPYC).", "r²SCAN single point, 5 runs (8 atoms): from 5 s (500 k-points, spin-polarised, light settings) to 8 s (11×11×11 k-mesh) on 4 vCPUs (AMD EPYC), summing to 32 s.", "r²SCAN relaxation (8 atoms, 500 k-points, 5 steps): 7 s on 4 vCPUs (AMD EPYC).", "r²SCAN single point with band energies (8 atoms, 500 k-points, bands at 118 k-points): 9 s on 4 vCPUs (AMD EPYC).", "Together these used 4.1 vCPU-minutes."]}}